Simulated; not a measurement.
{"formula": "ZnGeAs2", "space_group": "I-42d", "property": "point defect", "of": {"defect": "Al on Ge's site"}, "method": {"name": "HSE06 supercell at one k-point, with the atoms held where r²SCAN left them after a search in PBEsol, and corrected for its size", "program": "VASP 6.6.1, with our DFT code for the band gap and the permittivities, and pydefect 0.10.1 for the correction", "known_error": "Only two deep acceptors' levels were checked, which were 0.06 and 0.13 eV deeper than measured."}, "notes": ["Charges from +1 to −1 were calculated, in a supercell of 48 atoms whose images lie 10.6 Å apart. There, at one k-point, VASP relaxed six defect structures with PBEsol, and then, with r²SCAN, the best at each charge that the defect held. A relaxation stops, often at its first step in the second functional, once it is predicted to gain under 4 meV more in the first or 8 meV in the second, and that gain is counted. One that runs out of steps may have up to 50 meV left. The size correction (after Kumagai and Oba) uses a static permittivity of 15.0 to 15.5 by axis.", "Only the nearest neighbours are listed, so longer bonds may be left out.", "A shallow level's depth isn't the hybrid's own, since the model takes its mass and permittivity from the study in r²SCAN."], "caution": "Some of these results are doubtful; see the notes after them.", "values": {"host_band_gap_eV": 1.03, "stable_charges": [0, -1], "transition_levels": [{"charges": "0/-1", "above_valence_band_eV": 0.01, "below_conduction_band_eV": 1.02, "kind": "shallow acceptor"}]}, "structure": {"cell": {"a": 5.672, "c": 11.203}, "sites": [["Zn", "4a", 0, 0, 0], ["Ge", "4b", 0, 0, 0.5], ["As", "8d", 0.2509, 0.25, 0.125]], "relaxed_in": "r²SCAN", "starting_structure": "a measured one from the Crystallography Open Database"}, "ground_state": {"method": "r²SCAN", "program": "our DFT code", "energy_above_hull_meV_per_atom": 0, "magnetic_order": "none"}, "notes_on_the_results": {"notes": ["VASP then ran HSE06 on two of the defect's structures and on the perfect cell, with the atoms held. Those are the states that were stable in r²SCAN or might become so, and the hybrid hasn't tested any other charge. The valence-band top is the perfect cell's highest level, moved by r²SCAN's step from its k-point to the true top, and the gap of 1.0 eV is HSE06's by our DFT code.", "As the Fermi level rises through the gap, the defect's charge goes from 0 to −1. (0/−1) is shallow: no deeper state of its hole was found, and a hydrogen-like model with a calculated band mass of 0.23 free-electron masses binds it by roughly 0.014 eV. No positive state was found to be stable in the gap.", "Counting from the valence-band top, the study from r²SCAN's energies, in the same gap, has (0/−1) shallow, about 0.014 eV from its own band's edge by a hydrogen-like model.", "At a charge of −1, it has 4 As at 2.43 Å, where Ge had 4 As at 2.44 Å.", "In HSE06 some of the charge is in a band at a charge of 0, so that state is left out.", "These further numbers aren't settled. A state at a charge of 0 isn't counted, since some of the charge is in a band. If it is counted, then by HSE06's own states, at 0 and −1, (0/−1) lies 0.04 eV above the valence-band top. The energy of so spread a hole depends on the cell. At its one k-point, the perfect crystal's highest filled level lies 0.27 eV below the valence-band top, and the hole gains up to 0.12 eV by exchange with itself.", "The remaining notes are on the crystal's structure and ground state.", "Only estimates put some other structures of this formula higher, so one may still be lower. They rest partly on a stored DFT result in our DFT code's r²SCAN+rVV10, shifted by a fit to the scale of our DFT code's r²SCAN, and partly on a structure that a learned potential relaxed, and DFT didn't.", "At its size, the gap in r²SCAN is typically 20 to 40% too narrow, by our tests, and can be under half the real one."]}, "run_times": {"this_property": ["Our DFT code, r²SCAN single point (8 atoms, 75 k-points): 9 s on 4 vCPUs (AMD EPYC).", "Our DFT code, HSE06 single point with band energies (8 atoms, 75 k-points, bands at 2 k-points): 41 s on 16 vCPUs (AMD EPYC).", "Our DFT code, r²SCAN single point with band energies (8 atoms, 5×5×5 k-mesh, bands at 4 k-points): 22 s on 4 vCPUs (AMD EPYC).", "Our DFT code, r²SCAN DFPT Γ-point phonons, permittivity and Born charges with their ground state (8 atoms, 200 k-points, 4,320-point k-mesh for the field's response in a reduced basis): 29 min on 32 vCPUs (Intel Xeon).", "pydefect, finite-size charge corrections, 6 runs: 2 to 3 s each on 4 vCPUs (AMD EPYC), summing to 17 s.", "Its runs, timed or not, include those on the perfect crystal, and the semilocal search for the defect's structures."]}}